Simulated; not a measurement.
{"formula": "Ba4BiTe2", "space_group": "I4_1/amd", "property": "a calculation that gave no result", "of": {"calculation": "magnetocrystalline anisotropy", "settings": {"functional": "r2SCAN", "self-consistent": false}}, "method": {"name": "magnetocrystalline anisotropy, for the crystal as relaxed in r²SCAN+rVV10", "program": "dft"}, "caution": "The crystal's structure or ground state is in some doubt; see the notes after the results.", "structure": {"origin_choice": 2, "cell": {"a": 10.976, "c": 10.718}, "sites": [["Ba", "16h", 0, 0.064, 0.1884], ["Bi", "4a", 0, 0.75, 0.125], ["Te", "8d", 0, 0, 0.5]], "relaxed_in": "r²SCAN+rVV10", "starting_structure": "a calculated one from the Alexandria database"}, "ground_state": {"method": "r²SCAN+rVV10", "program": "dft", "energy_above_hull_meV_per_atom": 109, "magnetic_order": "ferromagnetic"}, "notes_on_the_results": {"notes": ["The anisotropy is not settled, since the spins' response to spin–orbit coupling could not be solved.", "The remaining notes are on the crystal's structure and ground state.", "DFT often gives a metal weak moments that the real one lacks, so this one's may not be real."]}, "run_times": {"this_calculation": ["r²SCAN single point with force-theorem magnetic anisotropy, stopped by an error (14 atoms, 4×4×4 k-mesh, spin-polarised): 1.8 min on 16 vCPUs (Intel Xeon)."]}}